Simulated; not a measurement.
{"formula": "GdZnSbO", "space_group": "P4/nmm", "property": "orbital make-up of the electronic states", "method": {"name": "r²SCAN, with Löwdin's projections of the states", "program": "our DFT code", "known_error": "In our tests on 61 crystals, our DFT code and VASP agreed within 0.05 eV on a centre and 1 point on a share nine times in ten, but another choice of orbitals often changes a share by 10 to 60% of itself, and typically moves a centre by 0.1 eV, or by 0.3 for an early metal's d and 0.7 for a metal's p."}, "notes": ["Our DFT code projects the states on free atoms' orbitals, made orthogonal by Löwdin's method, and our own script averages over energy, so counts and shares are approximate.", "A shell's centre is the mean energy of the middle 80% of its filled states, over all its element's atoms, and its marks are the means around their 10% and 90% points. Its count includes its share of the bonds, so a formally empty shell has one too.", "What a shell has below the lowest energy that is counted, as in the 2s bands of N, O and F, is left out, so its count can be short.", "In our tests against measurement (in arXiv:1505.05245 and arXiv:2007.11150), r²SCAN put the d states of Zn and Cd 1.6 to 3.2 eV too high.", "r²SCAN puts Gd's filled 4f states about 3 eV too high, and its empty ones too low.", "Energies are from the valence-band top, and states are counted down to −12 eV, or −17 for Zn 3d and Sb 5s. A shell may have gaps between its marks, so its centre is a mean and needn't be a level. Weight in a distant band can pull a mark far out, and the centre too.", "The shares of the highest filled and the lowest empty state are means over any states that are degenerate with them. Those within 0.3 eV can differ, since a flatter band nearby can outweigh that state.", "The d shell of Gd is wide enough to take in part of the neighbours' states, so its weight in the filled states can be too high.", "These states are calculated without spin–orbit coupling, which would split Gd 4f and Sb 5p.", "The remaining notes are on the crystal's structure and ground state.", "With spin–orbit coupling a gap in r²SCAN is usually too narrow, so it needn't be nearer the real one than the gap without.", "r²SCAN can choose the wrong magnetic order, or give one to a crystal that really has none."], "caution": "Some of these results are doubtful; see the notes after them.", "structure": {"origin_choice": 2, "cell": {"a": 4.099, "c": 9.463}, "sites": [["Gd", "2c", 0.25, 0.25, 0.3875], ["Zn", "2a", 0.75, 0.25, 0], ["Sb", "2c", 0.25, 0.25, 0.8141], ["O", "2b", 0.75, 0.25, 0.5]], "relaxed_in": "r²SCAN", "starting_structure": "a calculated one, made by putting other elements into a structure from the Materials Project or the Crystallography Open Database and relaxing it with the learned potential PET-OMat"}, "values": {"filled_shells": {"Gd 5d": {"electrons_per_atom": 1.4, "centre_eV": -4.9, "lower_mark_eV": -7.5, "upper_mark_eV": -2.0}, "Gd 4f": {"electrons_per_atom": 7.1, "centre_eV": -5.69, "lower_mark_eV": -6.0, "upper_mark_eV": -5.1}, "Zn 3d": {"electrons_per_atom": 10.0, "centre_eV": -7.96, "lower_mark_eV": -8.3, "upper_mark_eV": -7.7}, "Sb 5s": {"electrons_per_atom": 1.7, "centre_eV": -9.7, "lower_mark_eV": -11.1, "upper_mark_eV": -5.1}, "Sb 5p": {"electrons_per_atom": 4.4, "centre_eV": -2.92, "lower_mark_eV": -6.0, "upper_mark_eV": -0.9}, "O 2p": {"electrons_per_atom": 4.8, "centre_eV": -4.91, "lower_mark_eV": -6.1, "upper_mark_eV": -3.6}}, "shares_within_0.3_eV_of_the_valence_band_top_percent": {"Sb 5p": 80, "Gd 5d": 10, "O 2p": 3, "Zn 3d": 2, "Gd 4f": 2, "the rest": 3}, "shares_within_0.3_eV_of_the_conduction_band_bottom_percent": {"Gd 5d": 31, "Sb 5p": 12, "Gd 4f": 7, "O 2p": 1, "the rest": 48}, "shares_of_the_highest_filled_state_percent": {"Sb 5p": 80, "Gd 5d": 9, "O 2p": 5, "Zn 3d": 2, "Gd 4f": 2, "the rest": 2}, "shares_of_the_lowest_empty_state_percent": {"Gd 5d": 9, "Gd 4f": 8, "Zn 3d": 1, "the rest": 82}}, "ground_state": {"method": "r²SCAN", "program": "our DFT code", "energy_above_hull_meV_per_atom": 0, "magnetic_order": "antiferromagnetic"}, "notes_on_the_results": {"notes": ["The rest of the states lies in shells that aren't named, such as most elements' outer s, or in no orbital, as between the atoms. At the conduction-band bottom it is so large that the named shells are a poor description. Most metals' empty p shells aren't projected on, so their neighbours' counts and shares take in part of that weight.", "The remaining notes are on the crystal's structure and ground state.", "Without spin–orbit coupling, a narrow gap in r²SCAN of a compound of Sb, Te, Hg or Tl can be too wide as well as too narrow."]}, "run_times": {"this_property": ["Our DFT code, r²SCAN single point with density of states (8 atoms, 147 k-points, 1,176-point k-mesh for the density of states, spin-polarised): 26 s on 16 vCPUs (AMD EPYC)."]}}